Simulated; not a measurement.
{"formula": "Y3Rh", "space_group": "Pnma", "property": "Bader charges", "method": {"name": "r²SCAN, with Bader's analysis of the density", "program": "our DFT code", "known_error": "In our tests on over 100 crystals, our DFT code's and VASP's mean charges of an element differed by 0.01 e in the median, and by about 0.3 e at most, in perchlorates, where our DFT code's match a calculation with all the electrons."}, "notes": ["Sites are numbered by element in the order of the structure's list, and are given only where an element's atoms differ by 0.05 e or more.", "A Bader charge is not an oxidation state: in a salt it's usually smaller, and in an alloy it also counts how the atoms share the space.", "Our own script averages the atoms' charges, and gives any maximum of the density on a bond between two like atoms of a non-metal or metalloid to those atoms.", "Electrons between the atoms, as in an electride, count as an atom's unless the density has a maximum there."], "caution": "The crystal's structure or ground state is in some doubt; see the notes after the results.", "structure": {"cell": {"a": 7.149, "b": 9.6, "c": 6.356}, "sites": [["Y", "4c", 0.0392, 0.25, 0.1407], ["Y", "8d", 0.1726, 0.0652, 0.6749], ["Rh", "4c", 0.3807, 0.25, 0.9435]], "relaxed_in": "r²SCAN", "starting_structure": "a calculated one from the Materials Project"}, "values": {"mean_charges_e": {"Y": 0.97, "Rh": -2.9}, "charges_of_unlike_sites_e": {"Y1": 1.08, "Y2": 0.91}, "mean_basin_volumes_Å3": {"Y": 23.6, "Rh": 38.1}}, "ground_state": {"method": "r²SCAN", "program": "our DFT code", "energy_above_hull_meV_per_atom": 0, "magnetic_order": "ferromagnetic"}, "notes_on_the_results": {"notes": ["The remaining notes are on the crystal's structure and ground state.", "DFT often gives a metal weak moments that the real one lacks, so this one's may not be real."]}, "run_times": {"this_property": ["Our DFT code, r²SCAN single point with Bader charges (16 atoms, 240 k-points, spin-polarised): 78 s on 16 vCPUs (AMD EPYC)."]}}